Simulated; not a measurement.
{"formula": "Fe5Pt4", "space_group": "I4/mmm", "property": "plasma frequency and Fermi velocity", "method": {"name": "r²SCAN", "program": "The DFT code and BoltzTraP2 26.3.1", "known_error": "In our tests on 28 metals, its plasma frequencies missed the measured ones by 13% in the median and were mostly too high, most of all in the magnets Fe and FeSn, at 1.7 and 2.6 times the measured."}, "notes": ["BoltzTraP2 interpolated the bands from 159 irreducible k-points. The sums over the Fermi surface are at 300 K, without spin–orbit coupling. The plasma frequency is Drude's, unscreened. All electrons are taken to have one mean free path λ, which isn't calculated. Correlations that make electrons heavier are left out.", "These are the figures of the magnetic order that is given, and can change much with that order.", "The remaining notes are on the crystal's structure and ground state.", "r²SCAN puts the magnetic metals Cr, Fe and Co too low in energy beside many of their compounds, so one that has been made can seem unstable, most of all where that element is among its competing phases.", "r²SCAN can give a metal moments that are too large, or that the real one lacks, and can choose the wrong order."], "values": {"plasma_frequency_eV": 5.57, "rms_fermi_velocity_1e5_m_per_s": 5.5, "resistivity_times_mean_free_path_1e-16_ohm_m2": 11.6, "lowest_plasma_frequency_eV": 5.41, "highest_plasma_frequency_eV": 5.87, "resistivity_times_mean_free_path_along_best_axis_1e-16_ohm_m2": 8.3, "resistivity_times_mean_free_path_along_worst_axis_1e-16_ohm_m2": 14.6, "spin_polarisation_of_current_percent": 70}, "structure": {"cell": {"a": 8.21, "c": 3.683}, "sites": [["Fe", "2a", 0, 0, 0], ["Fe", "8h", 0.3328, 0.3328, 0], ["Pt", "8i", 0.321, 0, 0]], "relaxed_in": "r²SCAN", "starting_structure": "a calculated one from the Alexandria database"}, "ground_state": {"method": "r²SCAN", "program": "dft", "energy_above_hull_meV_per_atom": 61, "magnetic_order": "ferromagnetic"}, "notes_on_the_results": {"notes": ["The plasma frequency is 5.41 eV in the ab plane and 5.87 along c, with a root mean square of 5.57.", "The resistivity times λ is 14.6 × 10⁻¹⁶ Ω m² in the ab plane and 8.30 along c, with a harmonic mean of 11.6.", "The mean plasma frequency is 5.13 eV for the majority spin and 2.15 eV for the minority spin, which add in squares. In these sums the two spins have 0.13 and 0.41 states per eV and atom, with root-mean-square velocities of 10.4 and 2.44 × 10⁵ m/s. With one relaxation time, the current's spin polarisation is 70%, in favour of the majority spin."]}, "run_times": {"this_property": ["r²SCAN single point with band energies, 3 runs (9 atoms, 648 k-points, spin-polarised): from 15 s (bands at 78 k-points) to 22 s (bands at 320 k-points) on 16 vCPUs (AMD EPYC), summing to 53 s.", "BoltzTraP2, band interpolation and Boltzmann transport, 2 runs (9 atoms): 34 s (13 bands, 78 irreducible k-points) and 38 s (14 bands, 159 irreducible k-points) on 4 vCPUs (AMD EPYC).", "Together these used 19 vCPU-minutes."]}}